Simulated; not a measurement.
{"material": "amorphous SiO₂/largely crystalline HfO₂ with an oxide layer of 75% Y and 25% La", "family": "dipole layers between amorphous silica and largely crystalline hafnia", "design": {"dopant": "Y", "codopant": "La", "share": 25}, "added_cations_1e14_per_cm2": {"La": 1.81, "Y": 5.44}, "method": "Learned potentials made this structure. NEP89 quenched the two films, and PET-MAD relaxed them, and then, with every mass set to 25 u, melted the middle of the stack at 5000 K, held it at 3200 K for 4.5 ps, cooled it to 1400 K in 9 ps and then to 100 K, and relaxed it. r²SCAN at 500 eV (PAW, Γ point, dipole correction) then relaxed it for up to 12 steps, towards 0.12 eV/Å. Atoms tagged 0 stayed where the potentials put them, and those tagged 2 moved as one body. The undoped stacks' and crystalline oxides' values were calculated beforehand in the DFT code, with the same PAW files. A threshold shift is the vacuum step of a blank, which is the same stack with a layer of HfO₂, less this stack's.", "check_against_measurements": "This method missed its check: for six elements, differences between mean shifts were 0.32 V off, where 0.25 was allowed and predicting no change gives 0.44. That supports a large change's direction, and not its size. The other quantities are unchecked. Measured with Y alone, in other stacks: −0.14 V for 0.1 nm of its oxide, and −0.22 V for 0.7 nm (Zheng et al., IEEE Transactions on Electron Devices, 2022).", "limits": "There is no silicon channel, gate metal or fixed charge, and the layer was put at the interface by hand. The potentials have no explicit long-range electrostatics. PET-MAD's energies favour large dipoles more than r²SCAN's do, so it probably exaggerates differences between layers. The slab's free faces can set its gap. The melt's height is fixed by an assumed volume for each oxide, which the added thickness mostly repeats.", "note": "This is one small glass. Its step scatters from glass to glass by 0.6 to 1.2 V, depending on the layer, so only the mean of many is a prediction. A state's shares are as the DFT code divides it among the atoms, and another division would give other shares.", "zero_of_the_shifts": "The blank only adds HfO₂ to HfO₂, which should shift nothing, yet its vacuum step lies 0.26 ± 0.05 V from that of the stack with no layer, for an unknown cause. So the zero of these shifts is unsure by about that much, and those from the blank were mostly more negative than the measured ones.", "threshold_shift_of_all_cells_V": {"mean": -0.357, "standard_error": 0.072, "cells": 128, "mean_from_the_stack_with_no_layer": -0.092}, "r2SCAN": {"vacuum_step_hafnia_less_silica_eV": -1.482, "slab_gap_eV": 3.88, "highest_filled_state_shares": {"O": 0.96, "Si": 0.0, "Hf": 0.04, "La": 0.0, "Y": 0.0}, "lowest_empty_state_shares": {"O": 0.5, "Si": 0.0, "Hf": 0.27, "La": 0.02, "Y": 0.21}, "threshold_shift_V": 0.38, "largest_force_left_eV_per_angstrom": 0.15, "dopants": {"La": {"effective_coordination_number": 5.68, "oxygen_bond_angstrom": 2.403, "share_of_its_oxygens_on_Si": 0.31, "share_of_its_oxygens_on_Hf": 0.69}, "Y": {"effective_coordination_number": 4.99, "oxygen_bond_angstrom": 2.25, "share_of_its_oxygens_on_Si": 0.31, "share_of_its_oxygens_on_Hf": 0.72}}, "Si_O_Si_bridges": 44, "oxygens_on_one_Si": 9, "O_O_bonds": 0}, "structure_from_the_learned_potentials": {"cell_angstrom": [10.5, 10.5, 29.0], "elements": "O Si O Si O O Si Si O Si O Si O O O O Si O O O O Si Si O O O Si O O O O O Si O O O O Si O O O O Si O O Si Si Si O O O Si O O Si O O O O O O Si Si O O O O O Si Si Si Si O O O O O Hf O Hf O Hf O O O O Hf O O O Hf O O O Hf Hf O O O O O Hf O O O Hf O O O O O Hf Hf Hf Hf Hf Hf O O Hf O O O O Hf Hf O Hf O O Hf O Hf O O O O Hf Hf Hf O O O O O O O O O O La O O La Y Y O Y Y Y O Y O O", "tags": "11000111100000111010100001100110101010001001010000001100100111111111110012121112111122121221121111122122122212211212212221221212222211112212121111111111111111111111", "positions_angstrom": [[2.331, 7.262, 16.266], [6.388, 2.857, 10.94], [5.775, 4.204, 5.542], [0.482, 7.724, 6.186], [7.397, 4.171, 7.552], [2.552, 3.676, 9.972], [5.692, 10.325, 10.971], [1.86, 6.894, 11.872], [7.042, 3.496, 12.238], [7.151, 4.893, 6.106], [1.87, 5.605, 8.421], [2.647, 4.184, 8.432], [4.549, 8.046, 6.444], [10.038, 4.964, 7.417], [7.296, 2.673, 9.641], [6.464, 6.118, 11.238], [6.009, 6.987, 9.904], [0.224, 9.252, 5.641], [7.503, 7.661, 9.681], [6.677, 8.81, 7.556], [5.991, 1.365, 11.554], [1.114, 0.074, 6.094], [10.056, 5.0, 5.786], [2.691, 8.866, 8.347], [0.391, 0.531, 7.462], [1.961, 4.46, 14.264], [3.598, 3.245, 11.106], [0.072, 7.45, 7.761], [1.223, 1.496, 5.313], [10.033, 5.754, 9.838], [0.814, 1.022, 11.973], [8.544, 4.627, 5.282], [3.326, 8.832, 9.965], [0.797, 4.043, 5.306], [3.274, 1.779, 11.676], [3.434, 2.932, 5.597], [7.002, 10.127, 10.01], [5.918, 7.465, 7.075], [4.088, 4.281, 7.696], [10.306, 6.548, 5.304], [3.761, 4.182, 12.395], [8.363, 1.619, 7.647], [0.286, 5.98, 8.442], [10.188, 3.378, 11.22], [2.669, 10.062, 6.147], [7.668, 6.454, 12.313], [9.507, 0.617, 8.27], [7.537, 9.067, 8.902], [5.611, 6.534, 8.367], [2.092, 7.518, 6.134], [8.942, 9.605, 8.374], [4.738, 3.371, 6.5], [8.895, 1.197, 12.172], [9.932, 1.175, 9.738], [7.131, 2.637, 8.037], [1.788, 3.089, 7.559], [1.115, 5.464, 11.811], [5.706, 2.26, 7.27], [6.842, 6.506, 6.138], [8.993, 5.534, 12.18], [4.423, 10.209, 9.976], [10.053, 1.775, 11.211], [3.299, 5.051, 13.636], [4.729, 7.871, 10.315], [5.004, 3.42, 10.353], [2.342, 7.45, 10.475], [2.584, 0.126, 13.709], [2.466, 9.704, 11.214], [2.379, 0.528, 12.126], [10.181, 4.988, 11.243], [1.808, 2.898, 5.922], [3.081, 8.616, 6.781], [6.626, 9.603, 16.492], [1.656, 9.017, 23.714], [0.072, 6.918, 18.533], [5.156, 9.015, 23.71], [8.678, 7.873, 15.778], [8.197, 3.052, 17.001], [4.069, 2.686, 19.374], [3.407, 2.617, 23.277], [3.638, 10.245, 17.741], [3.295, 0.779, 19.423], [1.918, 1.914, 18.233], [5.627, 4.952, 19.953], [3.409, 4.087, 21.886], [6.908, 4.085, 21.895], [2.616, 3.812, 18.572], [1.665, 6.574, 23.659], [6.321, 5.757, 16.515], [10.406, 4.09, 21.898], [6.906, 2.613, 23.281], [3.852, 4.798, 17.373], [5.216, 0.23, 19.973], [8.656, 6.573, 23.666], [6.733, 5.95, 18.664], [9.23, 8.113, 19.613], [6.43, 3.358, 17.886], [7.464, 7.867, 18.835], [1.494, 4.708, 19.944], [1.66, 3.765, 23.706], [6.91, 1.36, 21.695], [8.265, 5.9, 15.536], [3.414, 6.615, 21.7], [10.399, 1.364, 21.7], [8.989, 3.924, 15.268], [5.159, 5.204, 22.183], [10.404, 9.335, 21.901], [6.909, 6.613, 21.704], [3.818, 2.325, 15.92], [3.405, 9.335, 21.894], [8.654, 3.764, 23.714], [5.152, 3.639, 16.149], [10.147, 4.947, 19.046], [3.408, 7.866, 23.287], [0.35, 7.665, 16.61], [10.406, 7.868, 23.294], [8.656, 5.205, 22.19], [1.632, 10.444, 20.084], [5.158, 1.321, 23.646], [6.906, 7.865, 23.291], [3.405, 1.36, 21.695], [8.766, 10.012, 20.092], [6.908, 9.332, 21.896], [5.158, 6.571, 23.66], [8.518, 9.875, 16.359], [10.405, 2.617, 23.284], [0.718, 9.303, 15.423], [5.157, 10.449, 22.177], [10.408, 6.616, 21.709], [8.654, 9.016, 23.718], [1.655, 10.452, 22.183], [5.154, 3.763, 23.707], [0.541, 4.026, 15.509], [8.512, 5.198, 17.511], [5.019, 7.229, 18.198], [9.189, 3.138, 18.892], [1.654, 1.325, 23.651], [8.655, 10.452, 22.184], [4.278, 6.633, 16.464], [1.659, 5.206, 22.184], [8.572, 5.761, 20.008], [8.652, 1.322, 23.657], [0.591, 2.088, 15.682], [6.754, 2.661, 15.428], [4.623, 8.045, 15.067], [8.645, 1.149, 17.257], [3.081, 6.584, 13.018], [0.925, 4.376, 17.428], [5.701, 9.614, 12.446], [4.422, 5.12, 14.812], [9.838, 9.537, 12.929], [10.349, 6.076, 15.493], [8.112, 8.033, 12.465], [10.256, 1.031, 19.181], [6.522, 8.608, 14.132], [7.256, 1.765, 13.467], [9.854, 9.179, 17.862], [5.619, 9.292, 18.352], [2.583, 8.472, 14.304], [6.115, 2.779, 19.973], [1.006, 7.929, 12.792], [2.283, 0.891, 16.068], [7.119, 6.264, 13.868], [8.182, 10.299, 14.402]]}, "structure_after_r2SCAN": {"cell_angstrom": [10.5, 10.5, 29.0], "elements": "O Si O Si O O Si Si O Si O Si O O O O Si O O O O Si Si O O O Si O O O O O Si O O O O Si O O O O Si O O Si Si Si O O O Si O O Si O O O O O O Si Si O O O O O Si Si Si Si O O O O O Hf O Hf O Hf O O O O Hf O O O Hf O O O Hf Hf O O O O O Hf O O O Hf O O O O O Hf Hf Hf Hf Hf Hf O O Hf O O O O Hf Hf O Hf O O Hf O Hf O O O O Hf Hf Hf O O O O O O O O O O La O O La Y Y O Y Y Y O Y O O", "tags": "11000111100000111010100001100110101010001001010000001100100111111111110012121112111122121221121111122122122212211212212221221212222211112212121111111111111111111111", "positions_angstrom": [[1.763, 7.262, 16.186], [6.313, 2.814, 10.974], [5.775, 4.204, 5.542], [0.482, 7.724, 6.186], [7.397, 4.171, 7.552], [2.496, 3.646, 9.955], [5.616, 10.351, 10.927], [1.668, 6.998, 11.761], [6.988, 3.54, 12.215], [7.151, 4.893, 6.106], [1.87, 5.605, 8.421], [2.647, 4.184, 8.432], [4.549, 8.046, 6.444], [10.038, 4.964, 7.417], [7.19, 2.668, 9.642], [6.33, 6.016, 11.124], [5.956, 7.002, 9.88], [0.224, 9.252, 5.641], [7.467, 7.67, 9.704], [6.677, 8.81, 7.556], [5.974, 1.332, 11.594], [1.114, 0.074, 6.094], [10.056, 5.0, 5.786], [2.691, 8.866, 8.347], [0.391, 0.531, 7.462], [1.445, 4.7, 14.208], [3.468, 3.226, 11.155], [0.072, 7.45, 7.761], [1.223, 1.496, 5.313], [9.922, 5.776, 9.784], [0.738, 0.983, 11.896], [8.544, 4.627, 5.282], [3.311, 8.854, 9.94], [0.797, 4.043, 5.306], [3.203, 1.748, 11.729], [3.434, 2.932, 5.597], [6.982, 10.114, 10.022], [5.918, 7.465, 7.075], [4.088, 4.281, 7.696], [10.306, 6.548, 5.304], [3.399, 4.163, 12.449], [8.363, 1.619, 7.647], [0.286, 5.98, 8.442], [10.12, 3.408, 11.207], [2.669, 10.062, 6.147], [7.423, 6.328, 12.294], [9.507, 0.617, 8.27], [7.537, 9.067, 8.902], [5.611, 6.534, 8.367], [2.092, 7.518, 6.134], [8.942, 9.605, 8.374], [4.738, 3.371, 6.5], [8.822, 1.267, 12.154], [9.889, 1.195, 9.728], [7.131, 2.637, 8.037], [1.788, 3.089, 7.559], [0.961, 5.548, 11.726], [5.706, 2.26, 7.27], [6.842, 6.506, 6.138], [8.837, 5.528, 12.153], [4.395, 10.238, 9.872], [10.0, 1.8, 11.197], [2.849, 5.122, 13.583], [4.666, 7.869, 10.275], [4.91, 3.427, 10.498], [2.249, 7.495, 10.389], [2.36, 0.115, 13.738], [2.531, 9.68, 11.265], [2.281, 0.5, 12.133], [10.036, 5.02, 11.196], [1.808, 2.898, 5.922], [3.081, 8.616, 6.781], [6.206, 9.831, 16.467], [0.862, 8.851, 23.499], [-0.62, 6.767, 18.351], [4.362, 8.849, 23.495], [7.973, 7.827, 15.716], [7.527, 3.0, 16.923], [3.239, 2.484, 19.142], [2.613, 2.452, 23.061], [3.032, 10.12, 17.48], [2.531, 0.559, 19.153], [1.12, 1.644, 17.966], [4.832, 4.806, 19.788], [2.615, 3.921, 21.67], [6.114, 3.92, 21.679], [1.894, 3.6, 18.196], [0.871, 6.408, 23.443], [5.696, 5.639, 16.537], [9.612, 3.924, 21.682], [6.112, 2.447, 23.066], [3.199, 4.84, 17.361], [4.454, 0.116, 19.788], [7.862, 6.407, 23.45], [6.068, 5.866, 18.682], [8.675, 8.098, 19.46], [5.732, 3.134, 17.808], [6.93, 7.746, 18.717], [0.797, 4.44, 19.666], [0.866, 3.6, 23.491], [6.116, 1.195, 21.479], [7.635, 5.869, 15.507], [2.62, 6.45, 21.485], [9.605, 1.198, 21.484], [8.338, 3.81, 15.085], [4.365, 5.039, 21.967], [9.61, 9.17, 21.685], [6.115, 6.448, 21.488], [2.916, 2.548, 16.139], [2.611, 9.17, 21.678], [7.86, 3.599, 23.499], [4.508, 3.623, 16.13], [9.443, 4.79, 18.89], [2.614, 7.701, 23.072], [-0.203, 7.594, 16.482], [9.612, 7.703, 23.078], [7.862, 5.04, 21.975], [0.876, 10.231, 19.874], [4.364, 1.156, 23.431], [6.112, 7.7, 23.075], [2.611, 1.195, 21.479], [7.986, 9.947, 19.855], [6.114, 9.167, 21.681], [4.364, 6.406, 23.444], [8.088, 9.875, 16.181], [9.611, 2.452, 23.069], [0.09, 9.249, 15.246], [4.363, 10.283, 21.962], [9.614, 6.45, 21.493], [7.86, 8.851, 23.503], [0.861, 10.287, 21.968], [4.36, 3.598, 23.492], [-0.076, 3.985, 15.203], [7.887, 5.031, 17.392], [4.454, 7.225, 18.188], [8.42, 2.998, 18.817], [0.86, 1.16, 23.436], [7.861, 10.287, 21.969], [3.713, 6.62, 16.466], [0.865, 5.04, 21.969], [7.827, 5.496, 19.866], [7.858, 1.157, 23.442], [0.09, 2.082, 14.946], [6.06, 2.638, 15.344], [4.206, 8.033, 15.105], [8.435, 1.243, 16.797], [2.814, 6.67, 12.972], [0.115, 4.09, 17.167], [5.427, 9.53, 12.313], [3.906, 5.136, 14.815], [9.427, 9.517, 12.753], [9.7, 6.033, 15.389], [7.782, 7.915, 12.511], [9.562, 0.972, 19.038], [6.096, 8.6, 14.031], [7.409, 2.076, 13.649], [9.339, 9.132, 17.741], [5.106, 9.275, 18.2], [2.183, 8.484, 14.29], [5.251, 2.608, 19.834], [0.748, 8.039, 12.612], [1.599, 0.889, 15.833], [6.692, 6.094, 13.754], [7.757, 10.285, 14.238]]}, "run_times": ["melt and quench of 2 cells with the learned potential PET-MAD, 64 runs (164 atoms): 2,254 to 5,238 s each on 4 vCPUs (AMD EPYC, Intel Xeon).", "r²SCAN relaxation, 128 runs (164 atoms): 128 to 759 s each on 16 vCPUs (AMD EPYC, Intel Xeon).", "HSE06 single point, 4 runs (164 atoms): 476 to 512 s each on 16 vCPUs (AMD EPYC)."]}